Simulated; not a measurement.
{"formula": "Nd2Zr2O7", "space_group": "Fd-3m", "property": "relaxed structure and ground state", "method": {"name": "r²SCAN", "program": "our DFT code", "in_general": "The crystal is relaxed with density functional theory in our DFT code, a plane-wave PAW code, using r²SCAN, a meta-GGA functional, with spin. DFT starts from a learned potential's guess (PET-MAD or PET-OMat) where that lies near the starting structure, and from the starting structure too where the guess goes far. A few collinear magnetic orders are tried wherever a moment survives, and the relaxation keeps the starting symmetry unless such an order lowers it. All this is at 0 K, for perfectly ordered crystals, without zero-point energy, spin–orbit coupling, a Hubbard U or long-range dispersion forces.", "caveats": ["Holding 4f in the core leaves false steps in formation energy. Beyond La's own error against measurement, our sesquioxides in plain r²SCAN are bound too weakly by 0.4 eV for each Pr, 0.25 for Nd and 0.1 for Sm, and too strongly by up to 0.1 for Tb to Er and 0.2 for Tm.", "The steps are smaller in alloys. The energy above competing phases mostly cancels these steps. A frozen 4f shell overstates the lanthanides' contraction. In our r²SCAN tests against measured cells, insulators' volumes were typically 2% too large with Pr or Nd and 1 to 2% too small with Dy to Tm, against 0.5% too large with Y, La or Lu.", "Our PAW files hold the 4f electrons of Nd in the core, as those of a trivalent ion, so its 4f moments and levels are left out unless a method treats that shell by name."]}, "notes": ["Nd is calculated as trivalent, with its 4f electrons held in the core, so their moment and levels are left out. Its PAW file is pslibrary's, regenerated by Quantum ESPRESSO 7.5's atomic code with an added f projector that was set by agreement with VASP.", "Holding 4f in the core leaves false steps in formation energy. Beyond La's own error against measurement, our sesquioxides in plain r²SCAN are bound too weakly by 0.4 eV for each Pr, 0.25 for Nd and 0.1 for Sm, and too strongly by up to 0.1 for Tb to Er and 0.2 for Tm. Gd's and Lu's, with 4f in the valence, are 0.15 and 0.2 too weak on that scale. The steps are smaller in alloys. The energy above competing phases mostly cancels these steps. A frozen 4f shell overstates the lanthanides' contraction. In our r²SCAN tests against measured cells, insulators' volumes were typically 2% too large with Pr or Nd and 1 to 2% too small with Dy to Tm, against 0.5% too large with Y, La or Lu."], "values": {"volume_Å3_per_atom": 13.96, "density_g_per_cm3": 6.3, "formation_energy_eV_per_atom": -3.748, "band_gap_eV": 4.1, "least_direct_gap_eV": 4.12, "magnetic_order_without_4f_moments": "none"}, "structure": {"origin_choice": 2, "cell": {"a": 10.709}, "sites": [["Nd", "16c", 0, 0, 0], ["Zr", "16d", 0.5, 0.5, 0.5], ["O", "8a", 0.125, 0.125, 0.125], ["O", "48f", 0.4157, 0.125, 0.125]], "relaxed_in": "r²SCAN", "starting_structure": "a measured one from the Crystallography Open Database", "before_relaxation": {"space_group": "Fd-3m", "origin_choice": 2, "cell": {"a": 10.684}, "sites": [["Nd", "16c", 0, 0, 0], ["Zr", "16d", 0.5, 0.5, 0.5], ["O", "8a", 0.125, 0.125, 0.125], ["O", "48f", 0.4154, 0.125, 0.125]]}}, "measured": ["Measured at an unlisted temperature: a = 10.684 Å (Physica Status Solidi, Sectio B: Basic Research 101, 765, 1980; COD 1530978). The relaxed volume is 0.7% larger. In the measured cell, the relaxed fractional coordinates put every atom within 0.01 Å of its measured place."], "notes_on_the_results": {"notes": ["Relaxed Nd₂Zr₂O₇: space group Fd-3m, 22 atoms in the primitive cell, 13.96 Å³ per atom, 6.30 g/cm³", "Neighbours: Nd has 8 O (2 at 2.32 and 6 at 2.59 Å). Zr has 6 O at 2.10 Å [ZrO₆ octahedron, angles 82 to 98°]. O1 has 4 Nd at 2.32 Å. O2 has 2 Zr at 2.10 Å (129° apart) and 2 Nd at 2.59 Å. The shortest Nd–Nd distance is 3.79 Å, Nd–Zr 3.79 Å and Zr–Zr 3.79 Å.", "Formation energy: −3.748 eV per atom, from double hcp Nd (space group P6_3/mmc), ω-Zr (space group P6/mmm, lower in r²SCAN than its usual form) and O₂ molecules.", "Magnetism: no moments survive from a start with parallel spins. Nd's 4f moment is left out, since its 4f electrons are held in the core.", "Band gap (r²SCAN): 4.10 eV, indirect, from X to Γ. The least direct gap is 4.12 eV, at Γ."]}, "run_times": {"this_calculation": ["The learned potential PET-OMat, first guess at the structure, which DFT may not use (22 atoms): 9 s on 4 vCPUs (AMD EPYC).", "Our DFT code, r²SCAN single point, 2 runs (22 atoms): 6 s (5×5×5 k-mesh) and 13 s (3×3×3 k-mesh, spin-polarised) on 4 vCPUs.", "Our DFT code, r²SCAN relaxation (22 atoms, 3×3×3 k-mesh, 5 steps): 8 s on 4 vCPUs (Intel Xeon 6975P-C).", "Our DFT code, r²SCAN single point with band energies, 2 runs (22 atoms, 3×3×3 k-mesh): 4 s (bands at 5 k-points) and 11 s (bands at 20 k-points) on 4 vCPUs.", "Together these used 3.4 vCPU-minutes."]}}